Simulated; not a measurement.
{"formula": "Pb2SbBr", "space_group": "R-3m", "property": "band gap", "method": {"name": "HSE06, without phonons or spin–orbit coupling, but for the values that name the coupling", "program": "dft", "known_error": "In our tests on 27 semiconductors to which it gave under 1 eV, HSE06 missed the measured gap by 0.2 eV on average."}, "notes": ["The change that spin–orbit coupling makes to the gap is from HSE06 made self-consistent with it.", "In our tests on five halides of Tl or Pb, HSE06's gap with the coupling was 0.4 to 1.0 eV narrower than the measured one."], "caution": "Some of these results are doubtful; see the notes after them.", "values": {"band_gap_eV": 0.09, "gap_type": "direct", "valence_top_at": "Γ", "conduction_bottom_at": "Γ", "least_direct_gap_eV": 0.09, "band_gap_with_spin_orbit_eV": 0.0}, "structure": {"cell": {"a": 4.554, "c": 22.083}, "sites": [["Pb", "6c", 0, 0, 0.2577], ["Sb", "3a", 0, 0, 0], ["Br", "3b", 0, 0, 0.5]], "relaxed_in": "r²SCAN+rVV10", "starting_structure": "a calculated one from the Alexandria database"}, "ground_state": {"method": "r²SCAN+rVV10", "program": "dft", "energy_above_hull_meV_per_atom": 0, "band_gap_eV": 0.0, "band_gap_with_spin_orbit_eV": 0.0, "magnetic_order": "none"}, "notes_on_the_results": {"notes": ["With the coupling, any gap is under 0.05 eV.", "The remaining notes are on the crystal's structure and ground state.", "The ground state's bands, in r²SCAN+rVV10, touch or overlap only slightly, and that functional can close a real gap.", "Spin–orbit coupling takes the ground state's density of states at the Fermi level from 0.00 to 0.03 per eV per atom."]}, "run_times": {"this_property": ["HSE06 single point with band energies, 4 runs (4 atoms, 108 k-points, bands at 3 k-points): 14 to 20 s each on 16 vCPUs (Intel Xeon), summing to 64 s.", "HSE06+SOC single point with band energies (4 atoms, 108 k-points, bands at 1 k-point): 82 s on 16 vCPUs (Intel Xeon).", "Together these used 39 vCPU-minutes."]}}